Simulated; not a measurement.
{"formula": "MnAsSe", "space_group": "P2_1/c", "property": "magnetic ordering temperature, exchange couplings and magnons", "method": {"name": "r²SCAN linear response, with a classical Monte Carlo", "program": "The DFT code and UppASD 6.0.2"}, "notes": ["These values belong to the calculated collinear order, which may well not be the real one, and another order would have others.", "The spins are turned slightly, with all the electrons free to relax, and the energy is mapped on E = −Σ J e·e over pairs of unit vectors, so a positive J favours parallel spins.", "The model leaves out anisotropy, which can hold a collinear order against a small gain.", "The Curie–Weiss temperature is much rougher than an ordering temperature, and can have the wrong sign where couplings compete.", "A coupling's neighbours are the number of such pairs that an atom of its first site has, on average.", "The remaining notes are on the crystal's structure and ground state.", "r²SCAN can give a metal moments that are too large, or that the real one lacks, and can choose the wrong order.", "r²SCAN's large moments on Mn made several metals' volumes over 5% too large in our tests."], "caution": "Some of these results are doubtful; see the notes after them.", "values": {"curie_temperature_K": null, "mean_field_temperature_K": 500, "curie_weiss_temperature_K": 499, "model_keeps_the_order": false, "magnon_bandwidth_meV": null, "mean_spins_with_what_they_induce_μB": {"Mn": 4.0}, "chief_couplings": [{"pair": "Mn–Mn", "distance_Å": 3.9, "neighbours": 1, "J_meV": 26.0}, {"pair": "Mn–Mn", "distance_Å": 3.9, "neighbours": 1, "J_meV": 9.6}, {"pair": "Mn–Mn", "distance_Å": 4.5, "neighbours": 4, "J_meV": 22.8}, {"pair": "Mn–Mn", "distance_Å": 4.5, "neighbours": 4, "J_meV": -0.5}, {"pair": "Mn–Mn", "distance_Å": 5.08, "neighbours": 1, "J_meV": -2.7}, {"pair": "Mn–Mn", "distance_Å": 5.12, "neighbours": 1, "J_meV": -3.4}, {"pair": "Mn–Mn", "distance_Å": 6.32, "neighbours": 2, "J_meV": -3.8}, {"pair": "Mn–Mn", "distance_Å": 7.43, "neighbours": 1, "J_meV": 8.6}, {"pair": "Mn–Mn", "distance_Å": 7.43, "neighbours": 2, "J_meV": 3.3}, {"pair": "Mn–Mn", "distance_Å": 7.43, "neighbours": 1, "J_meV": 0.3}]}, "structure": {"cell": {"a": 7.807, "b": 6.319, "c": 6.411, "beta": 127.32}, "sites": [["Mn", "4e", 0.2488, -0.0008, -0.0022], ["As", "4e", 0.3514, 0.6221, 0.1987], ["Se", "4e", 0.1613, 0.1102, 0.3234]], "relaxed_in": "r²SCAN", "starting_structure": "a calculated one from the Alexandria database"}, "ground_state": {"method": "r²SCAN", "program": "dft", "energy_above_hull_meV_per_atom": 175, "magnetic_order": "ferromagnetic"}, "notes_on_the_results": {"notes": ["In this calculation it is a metal. The moment on As (0.13 μB) counts as induced, and not as a spin. Induced moments are by Hirshfeld's partitioning.", "All of one atom's couplings add up to: Mn +129 meV. The model fades them out between 12 and 24 Å, and each sum is of the faded ones, though the chief couplings are given whole.", "Cooled in UppASD, the model ends in a spiral with a period of about 45 Å, 0.32 meV per spin below this order. That gain is 0.5% of the cooled state's energy. In that state the Mn–Mn pairs at 4.50 Å that are parallel in this order have a mean cosine of +0.92, and the Mn–Mn pairs at 10.13 Å that are parallel in this order have a mean cosine of +0.45.", "In a classical Monte Carlo (UppASD) the cooled state orders at 297 K, against 500 K in mean field. Since that state isn't the collinear order that was calculated, only the mean-field figure, which is nearly the same for both, is given as a value.", "The response is on a k-mesh of 400 points, with a smearing of 0.1 eV.", "A metal's distant couplings converge slowly. In our test on 142 metals of up to 16 atoms, by the force theorem, a k-mesh 1.5 times as fine, with the couplings faded out by 36 Å, changed the mean-field temperature by a median 1%. It changed those stiffnesses and magnon speeds that we would give as values by a median 3%, and one in ten by over 14%, and it reversed the order's stability against small turns in 9 of the metals.", "The remaining notes are on the crystal's structure and ground state.", "The crystal's relaxation moved far from the starting structure.", "Another structure of this formula, one built by analogy with a form of NiAsSe, in space group P2_13, lies 9 meV per atom below the crystal."]}, "run_times": {"this_property": ["r²SCAN single point (12 atoms, 72 k-points, spin-polarised, light settings): 33 s on 4 vCPUs (Intel Xeon).", "r²SCAN single point with exchange couplings (12 atoms, 400 k-points, spin-polarised): 15 min on 16 vCPUs (Intel Xeon).", "UppASD, classical Heisenberg Monte Carlo temperature scan with the model's ground state (4 spins and 1,836 couplings per cell, supercells of some thousands of spins): 33 min on 2 vCPUs (AMD EPYC).", "Together these used 5.3 vCPU-hours."]}}